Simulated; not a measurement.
{"material": "amorphous Ge₁₈Se₅₀Te₃₂", "nominal_atomic_percent": {"Ge": 18.0, "Se": 50.0, "Te": 32.0}, "how_its_cells_were_made": "A learned potential (a NEP) cooled 6 melts of about 100 atoms (starting temperature 1200 K) at 0.7 K/ps, under 0.3 GPa, and another, PET-MAD, annealed them. VASP, in r²SCAN+rVV10 without spin, then relaxed each glass's atoms and volume at 0 K. The melts were cooled under a load, which was chosen to bring six trial glasses near their measured densities. So fast a quench leaves more disorder than a real glass has, and the composition may really crystallise or unmix.", "cell": "Number 4 of 5. One cell's values scatter about the glass's.", "atoms_in_the_cell": {"Ge": 18, "Se": 50, "Te": 32}, "structure": {"method": "A learned potential's quench, last relaxed in r²SCAN+rVV10 by our DFT code.", "cubic_cell_side_angstrom": 14.917, "positions_angstrom": {"Ge": [[9.06, 7.01, 5.28], [0.7, 5.5, 12.13], [11.49, 0.33, 11.69], [0.6, 10.6, 4.13], [9.49, 4.61, 2.4], [0.52, 0.78, 8.15], [7.11, 14.58, 4.83], [12.8, 2.81, 2.84], [0.27, 5.31, 4.07], [7.93, 14.36, 1.85], [0.09, 6.87, 0.59], [7.62, 3.61, 5.49], [4.41, 3.62, 7.46], [13.84, 2.62, 6.17], [6.27, 0.73, 8.2], [6.89, 3.92, 14.7], [2.28, 8.24, 5.24], [1.72, 3.65, 9.82]], "Se": [[7.51, 12.44, 0.54], [8.42, 2.77, 3.41], [2.52, 5.95, 4.52], [12.97, 9.89, 8.95], [0.05, 4.77, 14.35], [9.14, 13.83, 3.86], [13.31, 7.51, 9.01], [9.2, 11.12, 8.3], [1.98, 1.3, 9.94], [6.27, 5.27, 12.91], [9.15, 4.61, 0.08], [6.27, 8.97, 2.32], [12.52, 1.21, 1.13], [13.89, 5.02, 6.06], [8.43, 6.62, 3.02], [10.7, 13.75, 13.4], [11.2, 7.9, 0.98], [5.92, 0.27, 2.88], [11.82, 4.94, 2.57], [9.3, 9.76, 13.27], [14.23, 7.1, 2.84], [8.97, 1.07, 0.47], [5.53, 4.28, 1.72], [7.29, 8.6, 5.54], [13.79, 10.51, 2.47], [6.96, 1.55, 14.18], [2.16, 7.97, 0.78], [5.59, 4.03, 9.47], [0.17, 9.09, 5.97], [4.19, 1.62, 12.59], [13.85, 0.21, 11.51], [13.33, 1.88, 8.36], [14.43, 4.35, 10.4], [0.26, 3.28, 2.85], [2.88, 4.67, 11.62], [6.68, 13.33, 8.2], [5.4, 4.47, 5.44], [8.01, 1.37, 6.51], [12.09, 1.77, 4.84], [2.26, 4.58, 7.67], [5.71, 13.09, 5.97], [3.88, 8.76, 6.86], [2.7, 9.76, 3.45], [9.13, 5.03, 6.68], [0.99, 1.47, 5.9], [0.85, 12.89, 4.73], [10.33, 3.62, 10.02], [0.5, 13.33, 8.29], [6.97, 1.51, 10.3], [4.27, 1.26, 7.1]], "Te": [[5.81, 11.38, 2.28], [13.74, 12.85, 6.29], [3.25, 7.78, 13.35], [6.16, 7.33, 14.79], [2.36, 8.46, 8.97], [7.3, 9.43, 7.94], [8.02, 14.15, 10.88], [2.69, 13.12, 1.62], [3.71, 11.17, 14.83], [10.36, 14.55, 9.45], [9.83, 6.01, 10.66], [11.35, 8.18, 5.54], [12.24, 12.26, 3.47], [4.72, 8.19, 10.4], [10.17, 10.45, 4.45], [12.55, 11.98, 13.3], [9.9, 10.04, 0.89], [10.74, 10.24, 10.1], [3.24, 4.32, 0.56], [4.94, 14.08, 12.81], [2.78, 1.75, 14.76], [13.27, 8.47, 14.4], [6.39, 6.45, 9.04], [0.81, 8.12, 11.93], [0.35, 13.25, 0.02], [13.75, 12.66, 10.84], [1.69, 11.53, 12.89], [10.68, 2.67, 12.4], [14.16, 14.56, 2.43], [12.29, 7.02, 11.31], [6.78, 9.5, 13.22], [3.43, 12.76, 11.0]]}}, "density": {"method": "The volume that VASP's r²SCAN+rVV10 gave after the learned potential's quench.", "known_error": "It was about 4% under the measured density in 32 chalcogenide glasses and films.", "g_per_cm3": 4.67}, "thermal_conductivity": {"method": "Calculated by the harmonic theory of Allen and Feldman, in r²SCAN+rVV10 without spin, by our plane-wave PAW DFT code. That relaxed the cell's atoms again at its volume, to 0.003 eV/Å, and found its force constants by perturbation theory, at 300 eV and Γ. They were interpolated to 4×4×4 wavevectors, with the long-ranged forces of the Born charges. A mode's diffusivity sums its couplings to the others by the heat flux, and we gave that sum's delta function a Gaussian's standard deviation of 0.33 meV, which is four spacings of the lower half of the modes. The modes have Bose–Einstein statistics, and the structure is frozen at every temperature. Anharmonicity, the long free paths of sound waves, any electrons' heat and a film's interfaces are left out.", "known_error": "It usually reads low, and it failed its check on changes. For about 35 chalcogenide glasses and films at room temperature, it gave a median of about 0.75 of the measured value, and 0.6 to 1.15 for eight in ten. Most bulk selenides read about 0.7, as did Ge₂Sb₂Te₅, the best-measured film, while one laboratory's films and two Te-rich glasses mostly read high. It followed the changes among bulk Ge–Ga–Se glasses, but among like tellurides it did worse than assuming none. Other temperatures are unchecked, and many such glasses soften or crystallise below 600 K.", "at_300_k_w_per_m_k": 0.124, "along_x_y_and_z_at_300_k_w_per_m_k": [0.117, 0.134, 0.122], "by_temperature_w_per_m_k": {"100 K": 0.115, "150 K": 0.12, "200 K": 0.122, "250 K": 0.124, "300 K": 0.124, "400 K": 0.125, "500 K": 0.125, "600 K": 0.125}}, "dielectric_response": {"method": "Perturbation theory in r²SCAN+rVV10 by our DFT code, on one shifted k-point, with the ions' part from the harmonic modes at Γ. One soft mode can dominate that part in a cell.", "known_error": "These weren't checked against measurements, and defect levels in a quenched cell's gap can inflate them. In 99 chalcogenide cells the electronic constant was a median 6% above that of a method in VASP, and the static one 9%. In this cell, the program warned that the k-points may be too few for this response.", "electronic_dielectric_constant": 9.18, "static_dielectric_constant": 14.8, "mean_born_charges_e": {"Ge": 2.48, "Se": -1.13, "Te": 0.37}}, "notes_on_the_results": {"remarks": ["One melt gave no relaxation. The relaxation stalled."]}, "run_times": ["r²SCAN+rVV10 relaxation, perturbation theory with a field and Allen–Feldman sums in our DFT code (100 atoms): 3,198 s on 16 vCPUs (AMD EPYC)."]}